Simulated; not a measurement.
{"formula": "BaCaSi", "space_group": "P4/nmm", "property": "lattice thermal conductivity", "of": {"temperature_K": 600}, "method": {"name": "the phonons' Boltzmann equation with three-phonon, four-phonon and isotope scattering, and wave-like tunnelling between branches, on forces from r²SCAN", "program": "The DFT code, phono3py 4.13 and FourPhonon 1.3, with our own scripts for the force constants", "known_error": "In our test of r²SCAN near 300 K on 7 crystals with such strongly damped phonons, it was typically a factor of 1.4 from the measured value, and mostly too low."}, "notes": ["The crystal is taken as perfectly ordered, and any mixing of its elements on one kind of site, as in a solid solution, would usually lower the conductivity, and greatly if their masses differ widely.", "The conductivity is a mean over directions, for the perfect lattice as it is at 0 K, whether or not that survives to this temperature.", "The force constants were fitted to the forces in 108 randomly displaced supercells, without the long-range forces of Born charges, for which the crystal's gap in r²SCAN is too narrow.", "The strongest bonds set the cubic forces' share, which says little of a loosely held atom.", "The carriers' medians are weighted by the heat that each mode carries, and that of the free path needn't be the product of the other two. These medians follow whichever modes still carry the heat, so more scattering can raise them.", "Branches are counted from the lowest at each wavevector.", "The phonons' mesh has 2,025 wavevectors, and a listed mode's share of the heat is that of all its equivalent wavevectors together. The modes nearest Γ also stand for the longer waves that the mesh misses, so their shares, and those of the lowest frequencies, depend on the mesh. The four-phonon rates are sampled at random, so the lifetime and share of a mode that is scattered mostly that way can be far off.", "Tunnelling between branches is in the conductivity, and is left out of the shares of the heat and of the medians.", "Wavevectors q are in the reciprocal axes of the conventional cell."], "caution": "Some of these results are doubtful; see the notes after them.", "values": {"conductivity_W_per_m_K": 1.1, "conductivity_by_axis_W_per_m_K": {"a": 1.3, "b": 1.3, "c": 0.75}, "isotopically_pure_conductivity_W_per_m_K": 1.1, "conductivity_in_100_nm_grains_W_per_m_K": 0.96, "conductivity_by_axis_within_one_100_nm_grain_W_per_m_K": {"a": 1.2, "b": 1.2, "c": 0.56}, "frequency_below_which_heat_is_carried_in_100_nm_grains_cm-1": {"50%": 75, "90%": 179}, "percent_of_heat_by_the_lowest_three_branches_in_100_nm_grains": 39, "lattice_thermal_diffusivity_mm2_per_s": 0.92, "isochoric_heat_capacity_MJ_per_m3_K": 1.21, "heat_carriers": {"median_free_path_nm": 3.0, "median_speed_km_per_s": 2.0, "median_lifetime_ps": 1.9, "percent_of_heat_capacity_that_carries_half_the_heat": 5.6}, "frequency_below_which_heat_is_carried_cm-1": {"50%": 60, "90%": 175}, "percent_of_heat_by_frequency_cm-1": {"0 to 25": 24, "25 to 50": 19, "50 to 75": 14, "75 to 100": 5, "100 to 125": 10, "125 to 150": 11, "150 to 175": 8, "175 to 200": 3, "200 to 225": 3, "over 225": 4}, "percent_of_heat_by_branch": {"1": 14, "2": 17, "3": 17, "4": 5, "5": 4, "6": 2, "7 to 18": 41}, "modes_that_carry_the_most_heat": [{"branch": 3, "at": "q = (0, 0, 1/9)", "equivalent_wavevectors": 2, "frequency_cm-1": 19, "speed_km_per_s": 4.0, "lifetime_ps": 61, "percent_of_heat": 3.9}, {"branch": 1, "at": "q = (1/15, 0, 0)", "equivalent_wavevectors": 4, "frequency_cm-1": 9, "speed_km_per_s": 2.2, "lifetime_ps": 86, "percent_of_heat": 3.1}, {"branch": 1, "at": "q = (1/15, 0, 1/9)", "equivalent_wavevectors": 8, "frequency_cm-1": 14, "speed_km_per_s": 2.1, "lifetime_ps": 35, "percent_of_heat": 1.9}, {"branch": 3, "at": "q = (1/15, 0, 1/9)", "equivalent_wavevectors": 8, "frequency_cm-1": 25, "speed_km_per_s": 3.6, "lifetime_ps": 11, "percent_of_heat": 1.8}, {"branch": 3, "at": "q = (1/15, 0, 0)", "equivalent_wavevectors": 4, "frequency_cm-1": 18, "speed_km_per_s": 3.9, "lifetime_ps": 14, "percent_of_heat": 1.5}, {"branch": 2, "at": "q = (1/15, 0, 1/9)", "equivalent_wavevectors": 8, "frequency_cm-1": 14, "speed_km_per_s": 2.1, "lifetime_ps": 22, "percent_of_heat": 1.2}, {"branch": 2, "at": "q = (1/15, 0, 0)", "equivalent_wavevectors": 4, "frequency_cm-1": 11, "speed_km_per_s": 2.4, "lifetime_ps": 30, "percent_of_heat": 1.2}, {"branch": 1, "at": "q = (1/15, 1/15, 0)", "equivalent_wavevectors": 4, "frequency_cm-1": 13, "speed_km_per_s": 2.2, "lifetime_ps": 34, "percent_of_heat": 1.1}], "heat_capacity_weighted_anharmonic_linewidth_percent_of_frequency": 4.5, "cubic_forces_at_classical_thermal_displacements_percent_of_harmonic": 25, "four_phonon_percent_of_heat_carrying_phonons_scattering": 27, "tunnelling_percent_of_conductivity": 10}, "structure": {"origin_choice": 2, "cell": {"a": 5.058, "c": 7.921}, "sites": [["Ba", "2c", 0.25, 0.25, 0.3632], ["Ca", "2a", 0.75, 0.25, 0], ["Si", "2c", 0.25, 0.25, 0.7825]], "relaxed_in": "r²SCAN", "starting_structure": "a calculated one from the Alexandria database"}, "ground_state": {"method": "r²SCAN", "program": "dft", "energy_above_hull_meV_per_atom": 0, "magnetic_order": "none"}, "notes_on_the_results": {"notes": ["The conductivity would be 39% higher without four-phonon scattering, and 1% lower in the relaxation-time approximation.", "Our own correction for the longest sound waves, which phono3py's mesh samples poorly, gives 7% of the conductivity.", "The grains' walls are taken to scatter every phonon. The conductivity in grains includes 0.11 W/(m K) of tunnelling, which was calculated again with the walls' scattering added to the modes' widths. The values by axis within one grain include tunnelling.", "Tunnelling isn't calculated again for the mean values without four-phonon scattering and with one isotope of each element, but is held at 0.11 W/(m K).", "By the fitted force constants, the lowest optical mode at Γ is 53 cm⁻¹, moving the atoms mostly perpendicular to c, with 36% of its kinetic energy on Ca, 33% on Ba and 31% on Si; and the lowest mode of the waves that double the cell, at M, is 24 cm⁻¹, moving the atoms mostly perpendicular to c, with 93% of its kinetic energy on Ba. Under 40 cm⁻¹ the fit can be off by tens of cm⁻¹, and can hide a weak instability. A mode can be low because its atoms are heavy, so these shares needn't show which atom is held most loosely.", "At 600 K its phonons are strongly damped. Heat then also shifts their frequencies, which is left out, and can change the value by a third or more.", "A separate calculation of its harmonic spectrum, by frozen waves, found no imaginary mode at its own wavevectors.", "The remaining notes are on the crystal's structure and ground state.", "In r²SCAN, a gap as narrow as this crystal's is often half the real one, or less."]}, "run_times": {"this_property": ["Drawing of randomly displaced supercells: 1 s on 4 vCPUs (AMD EPYC).", "r²SCAN single point, 110 runs: from 7 s (18 atoms, 30 k-points) to 34 s (30 atoms, 48 k-points) on 16 vCPUs (AMD EPYC), summing to 30 min.", "r²SCAN single point, 2 runs (18 atoms, 25 k-points): 20 to 33 s each on 4 vCPUs (AMD EPYC).", "phono3py and FourPhonon, phonon Boltzmann transport with three-phonon scattering and randomly sampled four-phonon processes, after a fit of force constants to given forces (6 atoms, 2,025 three-phonon q-points): 3.4 min on 16 vCPUs (AMD EPYC).", "Together these used 9.0 vCPU-hours."]}}